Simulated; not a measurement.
{"formula": "LaAg3Se3", "space_group": "R-3", "property": "Seebeck coefficient against doping and temperature", "of": {"carriers": "electrons"}, "method": {"name": "Boltzmann equation at a constant relaxation time, on r²SCAN's bands with spin–orbit coupling and without rVV10", "program": "The DFT code and BoltzTraP2 26.3.1", "known_error": "In our only tests with gaps over 1 eV in r²SCAN, on three oxides and TiCoSb, whose gaps reach 2.2 eV, it fell short of all 14 measured coefficients, typically by a third."}, "notes": ["BoltzTraP2 interpolated the bands from 70 k-points that symmetry leaves distinct, and misses further points near the edges by about 3 meV.", "Each mass is that of one parabolic band with as many electrons and the same conductivity or Seebeck coefficient.", "The values without an axis are for grains of all orientations side by side.", "While one sign of carrier conducts, the coefficient depends on how the relaxation time changes with energy, and not on its length. The second set of values has scattering in proportion to the density of states, which in doped crystals missed measurements by more, nearly always falling short, and sometimes had the wrong sign.", "The highest power factor is sought among the dopings of 10¹⁷ to 10²¹ per cm³ that give the coefficient the carriers' own sign, and leave the Fermi level within 0.5 eV of the gap.", "Doping only moves the Fermi level in the static crystal's bands, which is crude at 10²¹ per cm³. Phonon drag and polarons are left out, and whether the crystal can be so doped or so heated isn't calculated.", "The remaining notes are on the crystal's structure and ground state.", "r²SCAN+rVV10 puts Cu's and Ag's filled d levels too high, so such a compound's gap is typically 0.6 to 1.1 eV too narrow, and can close."], "caution": "Some of these results are doubtful; see the notes after them.", "structure": {"cell": {"a": 7.509, "c": 21.143}, "sites": [["Ag", "18f", 0.0031, 0.3497, 0.3731], ["La", "6c", 0, 0, 0.1664], ["Se", "18f", -0.0064, 0.3338, 0.9101]], "relaxed_in": "r²SCAN+rVV10", "starting_structure": "a calculated one, made by putting other elements into a structure from the Materials Project or the Crystallography Open Database and relaxing it with the learned potential PET-OMat"}, "values": {"net_doping_per_cm3": [1e+18, 1e+19, 1e+20, 1e+21], "seebeck_coefficient_microvolt_per_K": {"300 K": [-293, -122, -34, null], "600 K": [-386, -199, -67, null], "900 K": [-444, -252, -98, null]}, "seebeck_coefficient_with_scattering_by_density_of_states_microvolt_per_K": {"300 K": [-241, -81, -9, null], "600 K": [-328, -144, -22, null], "900 K": [-380, -189, -39, null]}, "seebeck_coefficient_by_axis_microvolt_per_K": {"a": {"300 K": [-292, -120, -32, null], "600 K": [-383, -196, -63, null], "900 K": [-439, -247, -92, null]}, "c": {"300 K": [-296, -124, -37, null], "600 K": [-391, -203, -73, null], "900 K": [-450, -259, -106, null]}}, "conductivity_over_relaxation_time_1e18_per_ohm_m_s": {"300 K": [0.13, 1.2, 9.0, null], "600 K": [0.12, 1.1, 8.8, null], "900 K": [0.11, 1.0, 8.3, null]}, "conductivity_over_relaxation_time_by_axis_1e18_per_ohm_m_s": {"a": {"300 K": [0.12, 1.1, 8.0, null], "600 K": [0.11, 1.0, 7.7, null], "900 K": [0.097, 0.93, 7.2, null]}, "c": {"300 K": [0.14, 1.4, 11, null], "600 K": [0.13, 1.3, 11, null], "900 K": [0.12, 1.2, 10, null]}}, "undoped_seebeck_coefficient_microvolt_per_K": {"900 K": -537}, "undoped_seebeck_coefficient_with_scattering_by_density_of_states_microvolt_per_K": {"900 K": -727}, "undoped_seebeck_coefficient_by_axis_microvolt_per_K": {"a": {"900 K": -526}, "c": {"900 K": -556}}, "undoped_conductivity_over_relaxation_time_1e18_per_ohm_m_s": {"900 K": 0.0016}, "undoped_conductivity_over_relaxation_time_by_axis_1e18_per_ohm_m_s": {"a": {"900 K": 0.0015}, "c": {"900 K": 0.0018}}, "undoped_carriers_of_each_sign_per_cm3": {"900 K": 1.3e+16}, "fermi_level_above_the_conduction_band_bottom_eV": {"300 K": [-0.02, 0.07, 0.31, null], "600 K": [-0.1, 0.04, 0.3, null], "900 K": [-0.21, -0.01, 0.28, null]}, "conductivity_mass_in_electron_masses": {"300 K": [0.22, 0.23, 0.31, null], "600 K": [0.24, 0.25, 0.32, null], "900 K": [0.27, 0.27, 0.34, null]}, "seebeck_mass_in_electron_masses": {"300 K": [0.21, 0.21, 0.24, null], "600 K": [0.22, 0.22, 0.25, null], "900 K": [0.23, 0.23, 0.25, null]}, "highest_power_factor_over_relaxation_time_1e10_W_per_m_K2_s": {"300 K": 1.8, "600 K": 4.9, "900 K": 8.5}, "doping_at_that_power_factor_per_cm3": {"300 K": 8e+18, "600 K": 2e+19, "900 K": 5e+19}, "seebeck_coefficient_at_that_power_factor_microvolt_per_K": {"300 K": -134, "600 K": -137, "900 K": -141}, "gap_of_these_bands_eV": 1.29}, "ground_state": {"method": "r²SCAN+rVV10", "program": "dft", "energy_above_hull_meV_per_atom": 34, "magnetic_order": "none"}, "notes_on_the_results": {"notes": ["The bands have a gap of 1.29 eV, against a gap of 1.38 eV without spin–orbit coupling. r²SCAN puts empty f bands too low and filled ones too high, so these results would be unreliable if the narrow f bands of La lay near a band edge, which this calculation doesn't tell.", "Within 0.3 eV of their bottom, the conduction bands have minima at Γ (one valley).", "The undoped values hang on the gap, and the coefficient above all on the assumption that electrons and holes have the same relaxation time. At 900 K they hold only for a perfect crystal, since a real one's defects can outnumber so few carriers. At 300 and 600 K the gap is too wide for the sums to give them.", "A null Seebeck coefficient at one doping is where the Fermi level would lie over 0.5 eV beyond the gap, which wasn't calculated."]}, "run_times": {"this_property": ["r²SCAN single point, 2 runs (14 atoms): 12 s (3×3×3 k-mesh) and 24 s (5×5×5 k-mesh) on 4 vCPUs (AMD EPYC).", "r²SCAN single point with band energies (14 atoms, 3×3×3 k-mesh, bands at 50 k-points): 11 s on 16 vCPUs (AMD EPYC).", "r²SCAN single point with band energies (14 atoms, 3×3×3 k-mesh, bands at 3 k-points): 11 s on 4 vCPUs (AMD EPYC).", "r²SCAN+SOC single point with band energies, 3 runs (14 atoms, 3×3×3 k-mesh): from 28 s (bands at 23 k-points) to 57 s (bands at 43 k-points) on 16 vCPUs (Intel Xeon), summing to 2.0 min.", "BoltzTraP2, band interpolation and Boltzmann transport (14 atoms, 9 bands, 70 irreducible k-points): 5 s on 4 vCPUs (AMD EPYC).", "BoltzTraP2, band interpolation and search for valleys (14 atoms, 9 bands, 70 irreducible k-points): 2 s on 4 vCPUs (AMD EPYC).", "Together these used 39 vCPU-minutes."]}}